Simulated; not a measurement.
{"formula": "Rb3TlV2O8", "space_group": "P-3m1", "property": "Bader charges", "method": {"name": "r²SCAN, with Bader's analysis of the density", "program": "our DFT code", "known_error": "In our tests on over 100 crystals, our DFT code's and VASP's mean charges of an element differed by 0.01 e in the median, and by about 0.3 e at most, in perchlorates, where our DFT code's match a calculation with all the electrons."}, "notes": ["Sites are numbered by element in the order of the structure's list, and are given only where an element's atoms differ by 0.05 e or more.", "A Bader charge is not an oxidation state: in a salt it's usually smaller, and in an alloy it also counts how the atoms share the space.", "Our own script averages the atoms' charges, and gives any maximum of the density on a bond between two like atoms of a non-metal or metalloid to those atoms.", "The values leave out spin–orbit coupling.", "The remaining notes are on the crystal's structure and ground state.", "In a chromate or an alkali metal's vanadate, the gap in r²SCAN can be too wide, as four were by 15 to 23% in our tests."], "values": {"mean_charges_e": {"Rb": 0.87, "Tl": 1.78, "V": 2.23, "O": -1.11}, "charges_of_unlike_sites_e": {"O1": -1.02, "O2": -1.14}, "mean_basin_volumes_Å3": {"Rb": 24.9, "Tl": 15.0, "V": 7.5, "O": 16.9}}, "structure": {"cell": {"a": 5.961, "c": 7.793}, "sites": [["Rb", "1a", 0, 0, 0], ["Rb", "2d", "1/3", "2/3", 0.3071], ["Tl", "1b", 0, 0, 0.5], ["V", "2d", "1/3", "2/3", 0.7452], ["O", "2d", "1/3", "2/3", 0.9563], ["O", "6i", 0.1747, 0.8253, 0.6714]], "relaxed_in": "r²SCAN", "starting_structure": "a calculated one from the Alexandria database"}, "ground_state": {"method": "r²SCAN", "program": "our DFT code", "energy_above_hull_meV_per_atom": 6, "magnetic_order": "none"}, "run_times": {"this_property": ["Our DFT code, r²SCAN single point with Bader charges (14 atoms, 240 k-points): 28 s on 4 vCPUs (Intel Xeon)."]}}